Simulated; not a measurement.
{"material": "amorphous Ga₀.₉Nb₀.₁O₁.₆ on GaN", "family": "amorphous insulators on GaN and silicon carbide", "design": {"channel": "GaN", "host": "Ga", "guest": "Nb", "share": 0.1, "nitrogen": 0}, "what": "one periodic stack of amorphous Ga₀.₉Nb₀.₁O₁.₆ and GaN(0001), with two interfaces", "formula": "Ga163Nb5H18N120O86", "method": "Quenched from the melt with the learned potential PET-MAD, and partly relaxed in r²SCAN with the channel's inner planes held. The barriers use this stack's line-up, HSE06 edges for the channel, and dielectric-dependent PBE0 edges for the vibrating glass. The channel is two mirrored halves, whose backs are capped with hydrogen and face each other across a gap.", "check_against_measurements": {"summary": "Barriers for holes were compared with 18 photoemission values from three groups, mostly of simple oxides on GaN. A change of insulator within one group's values was 0.63 eV off, against 1.03 eV for predicting no change, but among the metal oxides alone it was hardly better than predicting no change. Barriers for electrons failed the same check (1.6 eV off, no better than no change), and oxynitrides, the interface's own dipole and the other properties are unchecked.", "properties": {"barrier for holes": {"bar": "missed, with an error in a change of 0.63 eV, where 0.5 was allowed and predicting no change gives 1.03", "least_change_taken_as_resolved": "0.65 eV"}}, "failed": {"barrier for electrons": "an error in a change of 1.63 eV, against a bar of 0.50 and 1.60 for predicting no change"}}, "known_limit": "Against 12 measured cases on GaN and SiC, ten of this method's conduction edges were within about 0.8 eV, as often high as low. MgO's was about 3 eV too low, and that of an oxide of Al and Ti 1.5 eV too high. So a change in the barrier for electrons between insulators was no better than predicting none.", "caveats": ["By our own rule, a cell is partly crystallised if its cations' strongest Bragg peak is over half a perfect crystal's. Glassy ones have 0.15 to 0.4 of it, and some lie between.", "The hybrid's gaps of these glasses can miss those of real films by about 2 eV either way. Silica's is 9.9 eV against a measured 8.9 (Afanas'ev and Stesmans, 2000), and MgO's barriers on GaN are 2.3 eV for holes and 0.1 for electrons, against a measured 1.2 and 2.8 (Supardan and colleagues, 2019)."], "against_photoemission": "This very pair wasn't compared. In the check's Ga₂O₃ on GaN, the insulator's conduction edge over the channel's valence edge is 0.38 eV below one group's measured value, and the barrier for holes is within 0.1 eV of one group's measured value. This design may miss by another amount.", "quench_ps": 14.1, "partly_crystallised": false, "strongest_bragg_peak_of_the_cations": 0.213, "barriers_ev": {"electrons": 0.765, "holes": 1.215}, "r2scan_gap_at_one_k_point_ev": 2.319, "largest_force_left_ev_angstrom": 0.08, "structure_from_learned_potential": {"lattice_angstrom": [[9.567, 5.524, 0.0], [-9.567, 5.524, 0.0], [0.0, 0.0, 46.146]], "sites_fractional": [["Ga", 0.996, 0.4987, 0.6086], ["Ga", 0.166, 0.8362, 0.608], ["Ga", 0.9978, 0.9993, 0.6071], ["Ga", 0.1654, 0.3335, 0.6088], ["Ga", 0.3321, 0.6669, 0.6076], ["Ga", 0.3273, 0.1679, 0.6047], ["Ga", 0.4966, 0.4972, 0.6088], ["Ga", 0.6644, 0.8336, 0.6093], ["Ga", 0.4931, 0.0031, 0.6088], ["Ga", 0.6709, 0.3369, 0.6075], ["Ga", 0.8361, 0.6686, 0.6071], ["Ga", 0.8292, 0.1592, 0.6088], ["N", 0.1647, 0.6666, 0.5949], ["N", 0.3308, 0.0016, 0.593], ["N", 0.1596, 0.168, 0.5927], ["N", 0.3328, 0.5003, 0.5938], ["N", 0.4984, 0.8369, 0.5955], ["N", 0.5016, 0.3346, 0.5946], ["N", 0.6643, 0.6656, 0.5955], ["N", 0.8288, 0.9956, 0.5938], ["N", 0.6646, 0.1657, 0.5947], ["N", 0.834, 0.5012, 0.5931], ["N", 0.0006, 0.8349, 0.5931], ["N", 0.9955, 0.33, 0.5954], ["Ga", 0.1662, 0.6666, 0.5522], ["Ga", 0.3332, 0.9996, 0.5513], ["Ga", 0.1648, 0.1669, 0.5511], ["Ga", 0.3332, 0.4997, 0.5518], ["Ga", 0.5002, 0.8342, 0.5524], ["Ga", 0.501, 0.3343, 0.5518], ["Ga", 0.6664, 0.6666, 0.5524], ["Ga", 0.8327, 0.9994, 0.5518], ["Ga", 0.6665, 0.1663, 0.5522], ["Ga", 0.8338, 0.5002, 0.5514], ["Ga", 0.0004, 0.8337, 0.5515], ["Ga", 0.9994, 0.3326, 0.5525], ["N", 0.0, 0.5, 0.5379], ["N", 0.1667, 0.8333, 0.5379], ["N", 0.0, 0.0, 0.5379], ["N", 0.1667, 0.3333, 0.5379], ["N", 0.3333, 0.6667, 0.5379], ["N", 0.3333, 0.1667, 0.5379], ["N", 0.5, 0.5, 0.5379], ["N", 0.6667, 0.8333, 0.5379], ["N", 0.5, 0.0, 0.5379], ["N", 0.6667, 0.3333, 0.5379], ["N", 0.8333, 0.6667, 0.5379], ["N", 0.8333, 0.1667, 0.5379], ["Ga", 0.0, 0.5, 0.4955], ["Ga", 0.1667, 0.8333, 0.4955], ["Ga", 0.0, 0.0, 0.4955], ["Ga", 0.1667, 0.3333, 0.4955], ["Ga", 0.3333, 0.6667, 0.4955], ["Ga", 0.3333, 0.1667, 0.4955], ["Ga", 0.5, 0.5, 0.4955], ["Ga", 0.6667, 0.8333, 0.4955], ["Ga", 0.5, 0.0, 0.4955], ["Ga", 0.6667, 0.3333, 0.4955], ["Ga", 0.8333, 0.6667, 0.4955], ["Ga", 0.8333, 0.1667, 0.4955], ["N", 0.1667, 0.6667, 0.4816], ["N", 0.3333, 1.0, 0.4816], ["N", 0.1667, 0.1667, 0.4816], ["N", 0.3333, 0.5, 0.4816], ["N", 0.5, 0.8333, 0.4816], ["N", 0.5, 0.3333, 0.4816], ["N", 0.6667, 0.6667, 0.4816], ["N", 0.8333, 1.0, 0.4816], ["N", 0.6667, 0.1667, 0.4816], ["N", 0.8333, 0.5, 0.4816], ["N", 0.0, 0.8333, 0.4816], ["N", 1.0, 0.3333, 0.4816], ["Ga", 0.1667, 0.6667, 0.4392], ["Ga", 0.3333, 1.0, 0.4392], ["Ga", 0.1667, 0.1667, 0.4392], ["Ga", 0.3333, 0.5, 0.4392], ["Ga", 0.5, 0.8333, 0.4392], ["Ga", 0.5, 0.3333, 0.4392], ["Ga", 0.6667, 0.6667, 0.4392], ["Ga", 0.8333, 1.0, 0.4392], ["Ga", 0.6667, 0.1667, 0.4392], ["Ga", 0.8333, 0.5, 0.4392], ["Ga", 0.0, 0.8333, 0.4392], ["Ga", 1.0, 0.3333, 0.4392], ["N", 0.0, 0.5, 0.4253], ["N", 0.1667, 0.8333, 0.4253], ["N", 0.0, 0.0, 0.4253], ["N", 0.1667, 0.3333, 0.4253], ["N", 0.3333, 0.6667, 0.4253], ["N", 0.3333, 0.1667, 0.4253], ["N", 0.5, 0.5, 0.4253], ["N", 0.6667, 0.8333, 0.4253], ["N", 0.5, 0.0, 0.4253], ["N", 0.6667, 0.3333, 0.4253], ["N", 0.8333, 0.6667, 0.4253], ["N", 0.8333, 0.1667, 0.4253], ["Ga", 0.0, 0.5, 0.3829], ["Ga", 0.1667, 0.8333, 0.3829], ["Ga", 0.0, 0.0, 0.3829], ["Ga", 0.1667, 0.3333, 0.3829], ["Ga", 0.3333, 0.6667, 0.3829], ["Ga", 0.3333, 0.1667, 0.3829], ["Ga", 0.5, 0.5, 0.3829], ["Ga", 0.6667, 0.8333, 0.3829], ["Ga", 0.5, 0.0, 0.3829], ["Ga", 0.6667, 0.3333, 0.3829], ["Ga", 0.8333, 0.6667, 0.3829], ["Ga", 0.8333, 0.1667, 0.3829], ["N", 0.1667, 0.6667, 0.369], ["N", 0.3333, 1.0, 0.369], ["N", 0.1667, 0.1667, 0.369], ["N", 0.3333, 0.5, 0.369], ["N", 0.5, 0.8333, 0.369], ["N", 0.5, 0.3333, 0.369], ["N", 0.6667, 0.6667, 0.369], ["N", 0.8333, 1.0, 0.369], ["N", 0.6667, 0.1667, 0.369], ["N", 0.8333, 0.5, 0.369], ["N", 0.0, 0.8333, 0.369], ["N", 1.0, 0.3333, 0.369], ["H", 0.3333, 1.0, 0.3469], ["H", 0.1667, 0.1667, 0.3469], ["H", 0.3333, 0.5, 0.3469], ["H", 0.5, 0.8333, 0.3469], ["H", 0.6667, 0.6667, 0.3469], ["H", 0.6667, 0.1667, 0.3469], ["H", 0.8333, 0.5, 0.3469], ["H", 0.0, 0.8333, 0.3469], ["H", 1.0, 0.3333, 0.3469], ["Ga", 0.9968, 0.4971, 0.9987], ["Ga", 0.1697, 0.8313, 0.9998], ["Ga", 0.0022, 0.9992, 0.9994], ["Ga", 0.1662, 0.3332, 0.0018], ["Ga", 0.3349, 0.6644, 0.9994], ["Ga", 0.3316, 0.1635, 0.9974], ["Ga", 0.4962, 0.4973, 0.0037], ["Ga", 0.669, 0.8351, 0.0014], ["Ga", 0.502, 0.9999, 0.9995], ["Ga", 0.6656, 0.3313, 0.0014], ["Ga", 0.8257, 0.6649, 0.9991], ["Ga", 0.8337, 0.1643, 0.0016], ["N", 0.1651, 0.6626, 0.0129], ["N", 0.335, 0.9994, 0.0135], ["N", 0.1675, 0.1654, 0.0135], ["N", 0.3301, 0.5001, 0.0158], ["N", 0.5004, 0.8336, 0.0137], ["N", 0.497, 0.3281, 0.0138], ["N", 0.6642, 0.6657, 0.0149], ["N", 0.8381, 0.0006, 0.0149], ["N", 0.6662, 0.1645, 0.0142], ["N", 0.8325, 0.5018, 0.0133], ["N", 0.9988, 0.8292, 0.0122], ["N", 0.9978, 0.3335, 0.0143], ["Ga", 0.1665, 0.6658, 0.0556], ["Ga", 0.3339, 0.0005, 0.0557], ["Ga", 0.1672, 0.1663, 0.0559], ["Ga", 0.3325, 0.5006, 0.0572], ["Ga", 0.4998, 0.8334, 0.0561], ["Ga", 0.4989, 0.3314, 0.0563], ["Ga", 0.6671, 0.667, 0.0568], ["Ga", 0.8346, 0.0004, 0.0566], ["Ga", 0.6663, 0.1658, 0.0565], ["Ga", 0.8339, 0.5008, 0.0559], ["Ga", 0.9999, 0.8327, 0.0555], ["Ga", 0.9998, 0.3338, 0.0564], ["N", 0.0, 0.5, 0.0702], ["N", 0.1667, 0.8333, 0.0702], ["N", 0.0, 0.0, 0.0702], ["N", 0.1667, 0.3333, 0.0702], ["N", 0.3333, 0.6667, 0.0702], ["N", 0.3333, 0.1667, 0.0702], ["N", 0.5, 0.5, 0.0702], ["N", 0.6667, 0.8333, 0.0702], ["N", 0.5, 0.0, 0.0702], ["N", 0.6667, 0.3333, 0.0702], ["N", 0.8333, 0.6667, 0.0702], ["N", 0.8333, 0.1667, 0.0702], ["Ga", 0.0, 0.5, 0.1126], ["Ga", 0.1667, 0.8333, 0.1126], ["Ga", 0.0, 0.0, 0.1126], ["Ga", 0.1667, 0.3333, 0.1126], ["Ga", 0.3333, 0.6667, 0.1126], ["Ga", 0.3333, 0.1667, 0.1126], ["Ga", 0.5, 0.5, 0.1126], ["Ga", 0.6667, 0.8333, 0.1126], ["Ga", 0.5, 0.0, 0.1126], ["Ga", 0.6667, 0.3333, 0.1126], ["Ga", 0.8333, 0.6667, 0.1126], ["Ga", 0.8333, 0.1667, 0.1126], ["N", 0.1667, 0.6667, 0.1264], ["N", 0.3333, 1.0, 0.1264], ["N", 0.1667, 0.1667, 0.1264], ["N", 0.3333, 0.5, 0.1264], ["N", 0.5, 0.8333, 0.1264], ["N", 0.5, 0.3333, 0.1264], ["N", 0.6667, 0.6667, 0.1264], ["N", 0.8333, 1.0, 0.1264], ["N", 0.6667, 0.1667, 0.1264], ["N", 0.8333, 0.5, 0.1264], ["N", 0.0, 0.8333, 0.1264], ["N", 1.0, 0.3333, 0.1264], ["Ga", 0.1667, 0.6667, 0.1688], ["Ga", 0.3333, 1.0, 0.1688], ["Ga", 0.1667, 0.1667, 0.1688], ["Ga", 0.3333, 0.5, 0.1688], ["Ga", 0.5, 0.8333, 0.1688], ["Ga", 0.5, 0.3333, 0.1688], ["Ga", 0.6667, 0.6667, 0.1688], ["Ga", 0.8333, 1.0, 0.1688], ["Ga", 0.6667, 0.1667, 0.1688], ["Ga", 0.8333, 0.5, 0.1688], ["Ga", 0.0, 0.8333, 0.1688], ["Ga", 1.0, 0.3333, 0.1688], ["N", 0.0, 0.5, 0.1827], ["N", 0.1667, 0.8333, 0.1827], ["N", 0.0, 0.0, 0.1827], ["N", 0.1667, 0.3333, 0.1827], ["N", 0.3333, 0.6667, 0.1827], ["N", 0.3333, 0.1667, 0.1827], ["N", 0.5, 0.5, 0.1827], ["N", 0.6667, 0.8333, 0.1827], ["N", 0.5, 0.0, 0.1827], ["N", 0.6667, 0.3333, 0.1827], ["N", 0.8333, 0.6667, 0.1827], ["N", 0.8333, 0.1667, 0.1827], ["Ga", 0.0, 0.5, 0.2251], ["Ga", 0.1667, 0.8333, 0.2251], ["Ga", 0.0, 0.0, 0.2251], ["Ga", 0.1667, 0.3333, 0.2251], ["Ga", 0.3333, 0.6667, 0.2251], ["Ga", 0.3333, 0.1667, 0.2251], ["Ga", 0.5, 0.5, 0.2251], ["Ga", 0.6667, 0.8333, 0.2251], ["Ga", 0.5, 0.0, 0.2251], ["Ga", 0.6667, 0.3333, 0.2251], ["Ga", 0.8333, 0.6667, 0.2251], ["Ga", 0.8333, 0.1667, 0.2251], ["N", 0.1667, 0.6667, 0.239], ["N", 0.3333, 1.0, 0.239], ["N", 0.1667, 0.1667, 0.239], ["N", 0.3333, 0.5, 0.239], ["N", 0.5, 0.8333, 0.239], ["N", 0.5, 0.3333, 0.239], ["N", 0.6667, 0.6667, 0.239], ["N", 0.8333, 1.0, 0.239], ["N", 0.6667, 0.1667, 0.239], ["N", 0.8333, 0.5, 0.239], ["N", 0.0, 0.8333, 0.239], ["N", 1.0, 0.3333, 0.239], ["H", 0.3333, 1.0, 0.2611], ["H", 0.1667, 0.1667, 0.2611], ["H", 0.3333, 0.5, 0.2611], ["H", 0.5, 0.8333, 0.2611], ["H", 0.6667, 0.6667, 0.2611], ["H", 0.6667, 0.1667, 0.2611], ["H", 0.8333, 0.5, 0.2611], ["H", 0.0, 0.8333, 0.2611], ["H", 1.0, 0.3333, 0.2611], ["Ga", 0.3782, 0.1967, 0.9217], ["Ga", 0.4934, 0.6572, 0.6648], ["Ga", 0.1024, 0.3098, 0.826], ["O", 0.3414, 0.3405, 0.9149], ["O", 0.1828, 0.3556, 0.6488], ["O", 0.1535, 0.9878, 0.6909], ["O", 0.8886, 0.0815, 0.7035], ["O", 0.6725, 0.6673, 0.7432], ["O", 0.329, 0.5903, 0.8669], ["O", 0.3539, 0.2064, 0.7931], ["O", 0.7106, 0.8559, 0.963], ["O", 0.4796, 0.4902, 0.6499], ["O", 0.4204, 0.7277, 0.8142], ["Ga", 0.5882, 0.2906, 0.7125], ["Ga", 0.9263, 0.8314, 0.7763], ["Ga", 0.8128, 0.4904, 0.9425], ["Ga", 0.7835, 0.8973, 0.8717], ["O", 0.8444, 0.6794, 0.7987], ["O", 0.1326, 0.0779, 0.7451], ["O", 0.7991, 0.1777, 0.7561], ["Ga", 0.7348, 0.6593, 0.8325], ["O", 0.2324, 0.8282, 0.7286], ["Ga", 0.7327, 0.0847, 0.722], ["O", 0.9717, 0.1802, 0.9145], ["Ga", 0.9956, 0.3317, 0.9389], ["O", 0.3349, 0.8221, 0.904], ["O", 0.7685, 0.8507, 0.8264], ["O", 0.0884, 0.316, 0.7448], ["Ga", 0.9454, 0.5938, 0.8111], ["O", 0.5871, 0.9059, 0.7238], ["O", 0.167, 0.4713, 0.9185], ["O", 0.5129, 0.0015, 0.958], ["O", 0.039, 0.5839, 0.8839], ["O", 0.7169, 0.3456, 0.6469], ["Ga", 0.1272, 0.942, 0.9382], ["Ga", 0.825, 0.9568, 0.6697], ["Ga", 0.3184, 0.0475, 0.6664], ["O", 0.7861, 0.1051, 0.6481], ["O", 0.804, 0.7411, 0.8704], ["O", 0.7638, 0.2605, 0.8591], ["O", 0.5732, 0.4978, 0.8011], ["Ga", 0.2391, 0.8876, 0.8125], ["O", 0.6731, 0.3258, 0.9613], ["O", 0.3488, 0.6762, 0.9593], ["O", 0.7794, 0.6316, 0.9585], ["O", 0.4828, 0.0434, 0.6488], ["Ga", 0.2608, 0.6448, 0.7864], ["O", 0.4549, 0.4853, 0.9653], ["O", 0.6496, 0.8171, 0.6507], ["O", 0.1773, 0.5376, 0.7024], ["O", 0.493, 0.0965, 0.7381], ["Ga", 0.51, 0.6715, 0.8797], ["Ga", 0.3403, 0.3192, 0.6686], ["O", 0.6916, 0.2013, 0.6994], ["O", 0.9942, 0.7839, 0.9167], ["O", 0.841, 0.5631, 0.8448], ["O", 0.9685, 0.9705, 0.6463], ["O", 0.5473, 0.3316, 0.8603], ["O", 0.0039, 0.4944, 0.6494], ["O", 0.8643, 0.958, 0.7749], ["O", 0.5489, 0.5865, 0.8481], ["O", 0.1175, 0.5676, 0.7588], ["Ga", 0.0963, 0.6315, 0.7215], ["O", 0.7182, 0.4864, 0.6988], ["O", 0.8498, 0.8169, 0.6903], ["O", 0.2125, 0.4772, 0.8069], ["O", 0.9622, 0.7766, 0.7417], ["O", 0.2426, 0.0287, 0.9054], ["Nb", 0.8407, 0.0293, 0.8099], ["Ga", 0.8718, 0.0265, 0.94], ["Ga", 0.4137, 0.9078, 0.7457], ["Nb", 0.4747, 0.3408, 0.8255], ["O", 0.3695, 0.9397, 0.8445], ["O", 0.0592, 0.3485, 0.8623], ["Ga", 0.3765, 0.552, 0.8296], ["O", 0.1092, 0.9264, 0.7943], ["Ga", 0.1655, 0.5035, 0.6632], ["O", 0.9632, 0.473, 0.9582], ["O", 0.8751, 0.6658, 0.6455], ["O", 0.9136, 0.239, 0.81], ["Ga", 0.1683, 0.1108, 0.7848], ["O", 0.835, 0.1593, 0.9612], ["O", 0.7905, 0.8857, 0.9124], ["O", 0.398, 0.7407, 0.7572], ["O", 0.9887, 0.6668, 0.6944], ["O", 0.3348, 0.6552, 0.6482], ["O", 0.1026, 0.8332, 0.8602], ["Ga", 0.1335, 0.9219, 0.7274], ["O", 0.5865, 0.2457, 0.808], ["O", 0.9076, 0.4341, 0.7279], ["Ga", 0.5325, 0.7201, 0.7355], ["Ga", 0.485, 0.1648, 0.7739], ["O", 0.3951, 0.5069, 0.7545], ["Ga", 0.6666, 0.1675, 0.6608], ["Ga", 0.8521, 0.5152, 0.6686], ["O", 0.3805, 0.9628, 0.7846], ["Ga", 0.6497, 0.1704, 0.9394], ["O", 0.3115, 0.3475, 0.8351], ["Ga", 0.6853, 0.3317, 0.8852], ["Ga", 0.0083, 0.8342, 0.6669], ["Ga", 0.7002, 0.7258, 0.9366], ["Ga", 0.3479, 0.8294, 0.9425], ["O", 0.8701, 0.4236, 0.7929], ["O", 0.5916, 0.8553, 0.8682], ["O", 0.5411, 0.2013, 0.9111], ["O", 0.305, 0.1315, 0.9583], ["O", 0.6655, 0.0343, 0.8151], ["Ga", 0.5101, 0.8928, 0.8348], ["O", 0.5673, 0.3434, 0.7499], ["O", 0.7756, 0.5055, 0.9045], ["Nb", 0.9504, 0.6891, 0.8814], ["O", 0.8766, 0.072, 0.8569], ["Nb", 0.9454, 0.3659, 0.7591], ["Nb", 0.3333, 0.4747, 0.9367], ["Ga", 0.2726, 0.9095, 0.8803], ["Ga", 0.8079, 0.6701, 0.715], ["Ga", 0.2712, 0.4627, 0.7242], ["O", 0.1401, 0.6944, 0.8095], ["O", 0.2359, 0.3055, 0.702], ["O", 0.1622, 0.3555, 0.9624], ["Ga", 0.8902, 0.2167, 0.8804], ["O", 0.0069, 0.9923, 0.9586], ["O", 0.4515, 0.6114, 0.7025], ["Ga", 0.0687, 0.1708, 0.72], ["O", 0.2914, 0.1709, 0.6432], ["O", 0.5249, 0.6316, 0.9174], ["O", 0.0623, 0.1371, 0.8115], ["O", 0.1953, 0.8407, 0.9597], ["O", 0.8033, 0.2732, 0.9136], ["Ga", 0.752, 0.253, 0.8188], ["Ga", 0.1548, 0.5168, 0.8811], ["O", 0.18, 0.8717, 0.6472], ["O", 0.437, 0.2264, 0.6875], ["Ga", 0.5514, 0.4925, 0.7603]]}, "structure_after_r2scan": {"lattice_angstrom": [[9.567, 5.524, 0.0], [-9.567, 5.524, 0.0], [0.0, 0.0, 46.146]], "sites_fractional": [["Ga", 0.9966, 0.4976, 0.6086], ["Ga", 0.1666, 0.8351, 0.6079], ["Ga", 0.9983, 0.9979, 0.6074], ["Ga", 0.1659, 0.3327, 0.6087], ["Ga", 0.3326, 0.6657, 0.6076], ["Ga", 0.3279, 0.1666, 0.605], ["Ga", 0.4968, 0.4959, 0.6088], ["Ga", 0.6654, 0.8328, 0.6095], ["Ga", 0.4939, 0.0022, 0.6088], ["Ga", 0.6714, 0.3356, 0.6077], ["Ga", 0.8367, 0.6672, 0.6073], ["Ga", 0.8298, 0.1581, 0.6088], ["N", 0.1653, 0.6655, 0.5949], ["N", 0.3316, 0.0008, 0.593], ["N", 0.1604, 0.1669, 0.593], ["N", 0.3335, 0.4994, 0.5937], ["N", 0.4992, 0.8359, 0.5956], ["N", 0.5021, 0.3335, 0.5946], ["N", 0.6649, 0.6647, 0.5956], ["N", 0.8296, 0.9947, 0.5939], ["N", 0.6653, 0.1647, 0.5946], ["N", 0.8345, 0.5, 0.5932], ["N", 0.0009, 0.8337, 0.5931], ["N", 0.9958, 0.3291, 0.5953], ["Ga", 0.1662, 0.6665, 0.5522], ["Ga", 0.3333, 0.9996, 0.5513], ["Ga", 0.1649, 0.1668, 0.5513], ["Ga", 0.3333, 0.4996, 0.5518], ["Ga", 0.5003, 0.8341, 0.5525], ["Ga", 0.5011, 0.3342, 0.5519], ["Ga", 0.6664, 0.6665, 0.5525], ["Ga", 0.8328, 0.9993, 0.5519], ["Ga", 0.6666, 0.1662, 0.5522], ["Ga", 0.8339, 0.5002, 0.5515], ["Ga", 0.0004, 0.8337, 0.5515], ["Ga", 0.9994, 0.3325, 0.5525], ["N", 0.0, 0.5, 0.5379], ["N", 0.1667, 0.8333, 0.5379], ["N", 0.0, 0.0, 0.5379], ["N", 0.1667, 0.3333, 0.5379], ["N", 0.3333, 0.6667, 0.5379], ["N", 0.3333, 0.1667, 0.5379], ["N", 0.5, 0.5, 0.5379], ["N", 0.6667, 0.8333, 0.5379], ["N", 0.5, 0.0, 0.5379], ["N", 0.6667, 0.3333, 0.5379], ["N", 0.8333, 0.6667, 0.5379], ["N", 0.8333, 0.1667, 0.5379], ["Ga", 0.0, 0.5, 0.4955], ["Ga", 0.1667, 0.8333, 0.4955], ["Ga", 0.0, 0.0, 0.4955], ["Ga", 0.1667, 0.3333, 0.4955], ["Ga", 0.3333, 0.6667, 0.4955], ["Ga", 0.3333, 0.1667, 0.4955], ["Ga", 0.5, 0.5, 0.4955], ["Ga", 0.6667, 0.8333, 0.4955], ["Ga", 0.5, 0.0, 0.4955], ["Ga", 0.6667, 0.3333, 0.4955], ["Ga", 0.8333, 0.6667, 0.4955], ["Ga", 0.8333, 0.1667, 0.4955], ["N", 0.1667, 0.6667, 0.4816], ["N", 0.3333, 1.0, 0.4816], ["N", 0.1667, 0.1667, 0.4816], ["N", 0.3333, 0.5, 0.4816], ["N", 0.5, 0.8333, 0.4816], ["N", 0.5, 0.3333, 0.4816], ["N", 0.6667, 0.6667, 0.4816], ["N", 0.8333, 1.0, 0.4816], ["N", 0.6667, 0.1667, 0.4816], ["N", 0.8333, 0.5, 0.4816], ["N", 0.0, 0.8333, 0.4816], ["N", 1.0, 0.3333, 0.4816], ["Ga", 0.1667, 0.6667, 0.4392], ["Ga", 0.3333, 1.0, 0.4392], ["Ga", 0.1667, 0.1667, 0.4392], ["Ga", 0.3333, 0.5, 0.4392], ["Ga", 0.5, 0.8333, 0.4392], ["Ga", 0.5, 0.3333, 0.4392], ["Ga", 0.6667, 0.6667, 0.4392], ["Ga", 0.8333, 1.0, 0.4392], ["Ga", 0.6667, 0.1667, 0.4392], ["Ga", 0.8333, 0.5, 0.4392], ["Ga", 0.0, 0.8333, 0.4392], ["Ga", 1.0, 0.3333, 0.4392], ["N", 0.0, 0.5, 0.4253], ["N", 0.1667, 0.8333, 0.4253], ["N", 0.0, 0.0, 0.4253], ["N", 0.1667, 0.3333, 0.4253], ["N", 0.3333, 0.6667, 0.4253], ["N", 0.3333, 0.1667, 0.4253], ["N", 0.5, 0.5, 0.4253], ["N", 0.6667, 0.8333, 0.4253], ["N", 0.5, 0.0, 0.4253], ["N", 0.6667, 0.3333, 0.4253], ["N", 0.8333, 0.6667, 0.4253], ["N", 0.8333, 0.1667, 0.4253], ["Ga", 0.0, 0.5, 0.3829], ["Ga", 0.1667, 0.8333, 0.3829], ["Ga", 0.0, 0.0, 0.3829], ["Ga", 0.1667, 0.3333, 0.3829], ["Ga", 0.3333, 0.6667, 0.3829], ["Ga", 0.3333, 0.1667, 0.3829], ["Ga", 0.5, 0.5, 0.3829], ["Ga", 0.6667, 0.8333, 0.3829], ["Ga", 0.5, 0.0, 0.3829], ["Ga", 0.6667, 0.3333, 0.3829], ["Ga", 0.8333, 0.6667, 0.3829], ["Ga", 0.8333, 0.1667, 0.3829], ["N", 0.1667, 0.6667, 0.369], ["N", 0.3333, 1.0, 0.369], ["N", 0.1667, 0.1667, 0.369], ["N", 0.3333, 0.5, 0.369], ["N", 0.5, 0.8333, 0.369], ["N", 0.5, 0.3333, 0.369], ["N", 0.6667, 0.6667, 0.369], ["N", 0.8333, 1.0, 0.369], ["N", 0.6667, 0.1667, 0.369], ["N", 0.8333, 0.5, 0.369], ["N", 0.0, 0.8333, 0.369], ["N", 1.0, 0.3333, 0.369], ["H", 0.3333, 1.0, 0.3469], ["H", 0.1667, 0.1667, 0.3469], ["H", 0.3333, 0.5, 0.3469], ["H", 0.5, 0.8333, 0.3469], ["H", 0.6667, 0.6667, 0.3469], ["H", 0.6667, 0.1667, 0.3469], ["H", 0.8333, 0.5, 0.3469], ["H", 0.0, 0.8333, 0.3469], ["H", 1.0, 0.3333, 0.3469], ["Ga", 0.9992, 0.4991, 0.9989], ["Ga", 0.1719, 0.8332, 0.9996], ["Ga", 0.0039, 0.0013, 0.9992], ["Ga", 0.1681, 0.3352, 0.0014], ["Ga", 0.3371, 0.6665, 0.9993], ["Ga", 0.3338, 0.1655, 0.9975], ["Ga", 0.497, 0.4985, 0.0036], ["Ga", 0.6709, 0.8369, 0.0011], ["Ga", 0.5039, 0.0023, 0.9992], ["Ga", 0.6679, 0.3339, 0.0013], ["Ga", 0.8277, 0.6668, 0.999], ["Ga", 0.8345, 0.1658, 0.0013], ["N", 0.1673, 0.6646, 0.0128], ["N", 0.3368, 0.0014, 0.0135], ["N", 0.1696, 0.1674, 0.0134], ["N", 0.3316, 0.5019, 0.0157], ["N", 0.5027, 0.8359, 0.0136], ["N", 0.4991, 0.3301, 0.0138], ["N", 0.6655, 0.667, 0.0146], ["N", 0.8398, 0.0027, 0.0147], ["N", 0.6679, 0.1668, 0.0142], ["N", 0.8347, 0.5038, 0.0134], ["N", 0.0008, 0.8314, 0.0121], ["N", 0.9994, 0.3346, 0.0141], ["Ga", 0.1667, 0.6661, 0.0556], ["Ga", 0.3342, 0.0007, 0.0557], ["Ga", 0.1674, 0.1666, 0.0558], ["Ga", 0.3325, 0.5007, 0.0571], ["Ga", 0.5001, 0.8337, 0.056], ["Ga", 0.499, 0.3316, 0.0562], ["Ga", 0.6671, 0.6671, 0.0567], ["Ga", 0.8348, 0.0006, 0.0565], ["Ga", 0.6663, 0.166, 0.0564], ["Ga", 0.8341, 0.5011, 0.0559], ["Ga", 0.0001, 0.833, 0.0554], ["Ga", 1.0, 0.3339, 0.0562], ["N", 0.0, 0.5, 0.0702], ["N", 0.1667, 0.8333, 0.0702], ["N", 0.0, 0.0, 0.0702], ["N", 0.1667, 0.3333, 0.0702], ["N", 0.3333, 0.6667, 0.0702], ["N", 0.3333, 0.1667, 0.0702], ["N", 0.5, 0.5, 0.0702], ["N", 0.6667, 0.8333, 0.0702], ["N", 0.5, 0.0, 0.0702], ["N", 0.6667, 0.3333, 0.0702], ["N", 0.8333, 0.6667, 0.0702], ["N", 0.8333, 0.1667, 0.0702], ["Ga", 0.0, 0.5, 0.1126], ["Ga", 0.1667, 0.8333, 0.1126], ["Ga", 0.0, 0.0, 0.1126], ["Ga", 0.1667, 0.3333, 0.1126], ["Ga", 0.3333, 0.6667, 0.1126], ["Ga", 0.3333, 0.1667, 0.1126], ["Ga", 0.5, 0.5, 0.1126], ["Ga", 0.6667, 0.8333, 0.1126], ["Ga", 0.5, 0.0, 0.1126], ["Ga", 0.6667, 0.3333, 0.1126], ["Ga", 0.8333, 0.6667, 0.1126], ["Ga", 0.8333, 0.1667, 0.1126], ["N", 0.1667, 0.6667, 0.1264], ["N", 0.3333, 1.0, 0.1264], ["N", 0.1667, 0.1667, 0.1264], ["N", 0.3333, 0.5, 0.1264], ["N", 0.5, 0.8333, 0.1264], ["N", 0.5, 0.3333, 0.1264], ["N", 0.6667, 0.6667, 0.1264], ["N", 0.8333, 1.0, 0.1264], ["N", 0.6667, 0.1667, 0.1264], ["N", 0.8333, 0.5, 0.1264], ["N", 0.0, 0.8333, 0.1264], ["N", 1.0, 0.3333, 0.1264], ["Ga", 0.1667, 0.6667, 0.1688], ["Ga", 0.3333, 1.0, 0.1688], ["Ga", 0.1667, 0.1667, 0.1688], ["Ga", 0.3333, 0.5, 0.1688], ["Ga", 0.5, 0.8333, 0.1688], ["Ga", 0.5, 0.3333, 0.1688], ["Ga", 0.6667, 0.6667, 0.1688], ["Ga", 0.8333, 1.0, 0.1688], ["Ga", 0.6667, 0.1667, 0.1688], ["Ga", 0.8333, 0.5, 0.1688], ["Ga", 0.0, 0.8333, 0.1688], ["Ga", 1.0, 0.3333, 0.1688], ["N", 0.0, 0.5, 0.1827], ["N", 0.1667, 0.8333, 0.1827], ["N", 0.0, 0.0, 0.1827], ["N", 0.1667, 0.3333, 0.1827], ["N", 0.3333, 0.6667, 0.1827], ["N", 0.3333, 0.1667, 0.1827], ["N", 0.5, 0.5, 0.1827], ["N", 0.6667, 0.8333, 0.1827], ["N", 0.5, 0.0, 0.1827], ["N", 0.6667, 0.3333, 0.1827], ["N", 0.8333, 0.6667, 0.1827], ["N", 0.8333, 0.1667, 0.1827], ["Ga", 0.0, 0.5, 0.2251], ["Ga", 0.1667, 0.8333, 0.2251], ["Ga", 0.0, 0.0, 0.2251], ["Ga", 0.1667, 0.3333, 0.2251], ["Ga", 0.3333, 0.6667, 0.2251], ["Ga", 0.3333, 0.1667, 0.2251], ["Ga", 0.5, 0.5, 0.2251], ["Ga", 0.6667, 0.8333, 0.2251], ["Ga", 0.5, 0.0, 0.2251], ["Ga", 0.6667, 0.3333, 0.2251], ["Ga", 0.8333, 0.6667, 0.2251], ["Ga", 0.8333, 0.1667, 0.2251], ["N", 0.1667, 0.6667, 0.239], ["N", 0.3333, 1.0, 0.239], ["N", 0.1667, 0.1667, 0.239], ["N", 0.3333, 0.5, 0.239], ["N", 0.5, 0.8333, 0.239], ["N", 0.5, 0.3333, 0.239], ["N", 0.6667, 0.6667, 0.239], ["N", 0.8333, 1.0, 0.239], ["N", 0.6667, 0.1667, 0.239], ["N", 0.8333, 0.5, 0.239], ["N", 0.0, 0.8333, 0.239], ["N", 1.0, 0.3333, 0.239], ["H", 0.3333, 1.0, 0.2611], ["H", 0.1667, 0.1667, 0.2611], ["H", 0.3333, 0.5, 0.2611], ["H", 0.5, 0.8333, 0.2611], ["H", 0.6667, 0.6667, 0.2611], ["H", 0.6667, 0.1667, 0.2611], ["H", 0.8333, 0.5, 0.2611], ["H", 0.0, 0.8333, 0.2611], ["H", 1.0, 0.3333, 0.2611], ["Ga", 0.3903, 0.203, 0.9219], ["Ga", 0.4936, 0.6554, 0.6649], ["Ga", 0.1132, 0.3126, 0.8264], ["O", 0.35, 0.3441, 0.9146], ["O", 0.1832, 0.3538, 0.6485], ["O", 0.1548, 0.9834, 0.6911], ["O", 0.8918, 0.0794, 0.7035], ["O", 0.6736, 0.6628, 0.7433], ["O", 0.3376, 0.595, 0.8669], ["O", 0.3568, 0.202, 0.7936], ["O", 0.7175, 0.8582, 0.963], ["O", 0.4793, 0.4877, 0.6499], ["O", 0.4272, 0.7316, 0.8145], ["Ga", 0.5905, 0.2866, 0.7131], ["Ga", 0.9273, 0.8287, 0.7768], ["Ga", 0.8191, 0.4944, 0.9425], ["Ga", 0.7922, 0.9049, 0.8712], ["O", 0.8442, 0.6761, 0.799], ["O", 0.1367, 0.0745, 0.7452], ["O", 0.8036, 0.1767, 0.7564], ["Ga", 0.7431, 0.6647, 0.8336], ["O", 0.2346, 0.825, 0.7287], ["Ga", 0.7359, 0.0824, 0.7225], ["O", 0.9775, 0.1843, 0.9144], ["Ga", 0.0027, 0.3378, 0.9386], ["O", 0.344, 0.8257, 0.904], ["O", 0.7775, 0.857, 0.8264], ["O", 0.0911, 0.3129, 0.7446], ["Ga", 0.9487, 0.5939, 0.8119], ["O", 0.5924, 0.9027, 0.7238], ["O", 0.1746, 0.4755, 0.9183], ["O", 0.518, 0.0059, 0.9579], ["O", 0.05, 0.5927, 0.8846], ["O", 0.7186, 0.3433, 0.6469], ["Ga", 0.1382, 0.952, 0.9384], ["Ga", 0.8264, 0.9521, 0.6703], ["Ga", 0.3196, 0.0442, 0.6667], ["O", 0.7861, 0.1025, 0.6479], ["O", 0.8176, 0.7514, 0.8705], ["O", 0.7716, 0.2653, 0.8593], ["O", 0.5706, 0.4943, 0.8014], ["Ga", 0.2399, 0.8855, 0.8138], ["O", 0.6797, 0.3299, 0.9613], ["O", 0.3544, 0.68, 0.9593], ["O", 0.7851, 0.6352, 0.9584], ["O", 0.4845, 0.0427, 0.6488], ["Ga", 0.2659, 0.6452, 0.7871], ["O", 0.4563, 0.4829, 0.9652], ["O", 0.6511, 0.8143, 0.6508], ["O", 0.1775, 0.5336, 0.7025], ["O", 0.4995, 0.0927, 0.7388], ["Ga", 0.5175, 0.6828, 0.88], ["Ga", 0.3436, 0.3163, 0.669], ["O", 0.695, 0.199, 0.6997], ["O", 0.0046, 0.7959, 0.9167], ["O", 0.8492, 0.5688, 0.8459], ["O", 0.9679, 0.9655, 0.6464], ["O", 0.5593, 0.3402, 0.8602], ["O", 0.0052, 0.4928, 0.6493], ["O", 0.8694, 0.9583, 0.7747], ["O", 0.5596, 0.5981, 0.8486], ["O", 0.1229, 0.565, 0.7591], ["Ga", 0.0981, 0.6278, 0.722], ["O", 0.7202, 0.4826, 0.6992], ["O", 0.8512, 0.8126, 0.6907], ["O", 0.2239, 0.4793, 0.807], ["O", 0.9631, 0.773, 0.7422], ["O", 0.2553, 0.0359, 0.9053], ["Nb", 0.8495, 0.0344, 0.8094], ["Ga", 0.8764, 0.0303, 0.9398], ["Ga", 0.4144, 0.9041, 0.7464], ["Nb", 0.4787, 0.3374, 0.8256], ["O", 0.3779, 0.9446, 0.8446], ["O", 0.0669, 0.3562, 0.8619], ["Ga", 0.3875, 0.5558, 0.8299], ["O", 0.1095, 0.9229, 0.7949], ["Ga", 0.1659, 0.5004, 0.6634], ["O", 0.9696, 0.478, 0.9583], ["O", 0.8768, 0.6627, 0.6456], ["O", 0.923, 0.2444, 0.8097], ["Ga", 0.1719, 0.1069, 0.7849], ["O", 0.8332, 0.1601, 0.9608], ["O", 0.7928, 0.8909, 0.912], ["O", 0.4011, 0.7382, 0.7574], ["O", 0.9909, 0.6631, 0.6946], ["O", 0.335, 0.6524, 0.6481], ["O", 0.1137, 0.8395, 0.8599], ["Ga", 0.1342, 0.917, 0.7277], ["O", 0.5905, 0.244, 0.8084], ["O", 0.9096, 0.4331, 0.7293], ["Ga", 0.534, 0.7166, 0.7355], ["Ga", 0.4881, 0.1607, 0.7745], ["O", 0.3973, 0.5032, 0.7541], ["Ga", 0.6682, 0.1655, 0.6612], ["Ga", 0.8537, 0.5125, 0.6689], ["O", 0.3797, 0.9589, 0.7851], ["Ga", 0.6617, 0.1754, 0.9398], ["O", 0.3177, 0.3484, 0.8357], ["Ga", 0.6955, 0.3395, 0.8851], ["Ga", 0.0098, 0.8306, 0.6672], ["Ga", 0.7076, 0.7306, 0.9362], ["Ga", 0.3549, 0.8338, 0.9426], ["O", 0.8724, 0.4243, 0.7936], ["O", 0.6005, 0.8654, 0.868], ["O", 0.5532, 0.2082, 0.9113], ["O", 0.3107, 0.136, 0.9581], ["O", 0.6738, 0.0399, 0.8147], ["Ga", 0.5179, 0.8986, 0.8345], ["O", 0.5682, 0.3391, 0.7503], ["O", 0.7845, 0.5137, 0.9046], ["Nb", 0.9605, 0.6972, 0.8819], ["O", 0.8859, 0.0797, 0.8565], ["Nb", 0.9497, 0.3648, 0.7602], ["Nb", 0.34, 0.4778, 0.9361], ["Ga", 0.2828, 0.9148, 0.8805], ["Ga", 0.809, 0.6661, 0.7156], ["Ga", 0.2707, 0.4582, 0.7245], ["O", 0.1432, 0.6926, 0.8099], ["O", 0.2373, 0.3024, 0.7018], ["O", 0.1654, 0.358, 0.962], ["Ga", 0.8995, 0.2235, 0.8802], ["O", 0.0135, 0.9994, 0.9583], ["O", 0.4521, 0.6096, 0.7024], ["Ga", 0.0717, 0.1673, 0.7203], ["O", 0.2934, 0.1686, 0.6435], ["O", 0.5311, 0.6363, 0.9174], ["O", 0.0688, 0.1399, 0.8109], ["O", 0.2018, 0.8453, 0.9596], ["O", 0.8156, 0.2841, 0.9137], ["Ga", 0.7582, 0.2544, 0.8192], ["Ga", 0.1638, 0.5241, 0.881], ["O", 0.1809, 0.8699, 0.647], ["O", 0.4401, 0.2231, 0.6878], ["Ga", 0.5526, 0.4885, 0.7607]]}, "definitions": "The barrier for holes is the channel's valence edge less the insulator's, and that for electrons is the insulator's conduction edge less the channel's. By our own rule, the glass's valence edge passes over one filled level for every 20 anions, which in oxides usually puts it 0.2 to 0.7 eV under the highest, and with nitrogen can put it further. Its conduction edge passes over up to as many empty levels that are spread over fewer than ten atoms.", "run_times": ["r²SCAN and HSE06 on the channel's crystal (4 atoms): 11 s on 16 vCPUs (Intel Xeon).", "melt, quench and vibrations of the glass with PET-MAD, 6 runs (120 atoms): 2,551 to 3,313 s each on 4 vCPUs (AMD EPYC).", "r²SCAN relaxation of the glass in the DFT code, 6 runs (120 atoms): 232 to 789 s each on 16 vCPUs (AMD EPYC, Intel Xeon).", "levels of the glass in the DFT code, once with HSE06 and twice with dielectric-dependent PBE0, 6 runs (120 atoms): 422 to 808 s each on 16 vCPUs (AMD EPYC, Intel Xeon).", "melt and quench of the insulator on the channel with PET-MAD, 10 runs (302 atoms): 739 to 1,854 s each on 16 vCPUs (AMD EPYC, Intel Xeon).", "r²SCAN relaxation of the stack in the DFT code, 10 runs (392 atoms): 300 to 1,055 s each on 16 vCPUs (AMD EPYC, Intel Xeon)."]}